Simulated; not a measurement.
{"formula": "TaWSe4", "space_group": "P-6m2", "property": "electric field gradients and quadrupole couplings", "method": {"name": "r²SCAN+rVV10", "program": "dft", "known_error": "In our tests on 74 crystals, none a known magnet or with a U, 83 quadrupole couplings lay typically 10% from the measured ones, but small ones can be far off, and in four salts with nearly degenerate d orbitals Fe's Mössbauer splittings were mostly 1.6 to 3 times too large."}, "notes": ["The gradients are for atoms at rest. Vzz is the tensor's principal value of largest size. A coupling is the size of eQVzz/h, for the isotope's tabulated quadrupole moment Q (Stone, IAEA, INDC(NDS)-0833, 2021). A site's number counts its element's sites in the structure's order.", "Spin–orbit coupling is left out, which can move the gradients at and beside Ta and W. In our tests it moved some heavy elements' by next to nothing, and Bi's in Bi₂Se₃ by over half.", "We haven't compared a gradient at W with measurement, so the known error doesn't cover it.", "The gradients are those of the magnetic state, whose order, uneven filling of the orbitals or slight distortion can give a site a gradient or an asymmetry that the structure's symmetry forbids. Where it makes a site's atoms differ, the largest is given. An NQR line leaves out the hyperfine field of that order, which would split it.", "The remaining notes are on the crystal's structure and ground state.", "The magnetic orders were compared without spin–orbit coupling, which is strong on Ta, and can change which is lowest.", "r²SCAN+rVV10 can give a metal moments that are too large, or that the real one lacks, and can choose the wrong order."], "caution": "Some of these results are doubtful; see the notes after them.", "values": {"sites": {"Ta": {"Vzz_1e21_V_per_m2": -17.1, "asymmetry": 0.0, "Vzz_axis": "along c", "isotope": "181Ta", "quadrupole_coupling_size_MHz": 1310, "highest_NQR_line_MHz": 281}, "W": {"Vzz_1e21_V_per_m2": -19.2, "asymmetry": 0.0}, "Se1": {"Vzz_1e21_V_per_m2": -9.49, "asymmetry": 0.0}, "Se2": {"Vzz_1e21_V_per_m2": -4.35, "asymmetry": 0.0}}}, "structure": {"cell": {"a": 3.377, "c": 13.055}, "sites": [["Ta", "1a", 0, 0, 0], ["W", "1d", "1/3", "2/3", 0.5], ["Se", "2g", 0, 0, 0.3745], ["Se", "2h", "1/3", "2/3", 0.1295]], "relaxed_in": "r²SCAN+rVV10", "starting_structure": "a guess, made by putting other elements into a structure that a learned potential had relaxed, and scaling its cell"}, "ground_state": {"method": "r²SCAN+rVV10", "program": "dft", "energy_above_hull_meV_per_atom": 15, "magnetic_order": "ferromagnetic", "kind_of_order_is_decided_in_this_method": false}, "notes_on_the_results": {"notes": ["By Löwdin's projections, Ta's d orbitals hold 3.92 electrons, and dxy + dx²−y² − (dxz + dyz)/2 − dz² is −0.02, with z along the axis of Vzz. These counts move charge from anions to cations, so they compare only between sites with like neighbours, and to about 0.03 electron. A positive imbalance makes Vzz more positive, but uneven p orbitals, which aren't counted, often outweigh it.", "At W, Se1 and Se2, a coarser mesh of k-points may change the gradient by up to a quarter, or by 0.04 × 10²¹ V/m² where it is small.", "The remaining notes are on the crystal's structure and ground state.", "Another structure of this formula, one from our own calculations in space group Pm, lies 15 meV per atom below the crystal.", "The magnetic order is undecided, since the lowest states are too close to rank with confidence."]}, "run_times": {"this_property": ["r²SCAN+rVV10 single point with electric field gradients, 2 runs (6 atoms, spin-polarised): 35 s (1,805 k-points) and 1.7 min (4,032 k-points) on 16 vCPUs.", "r²SCAN+rVV10 single point (6 atoms, 900 k-points, spin-polarised): 5.7 min on 4 vCPUs (Intel Xeon).", "Together these used 59 vCPU-minutes."]}}